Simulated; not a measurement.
{"formula": "UScPt6", "space_group": "P4/mmm", "property": "relaxed structure and formation energy", "method": {"name": "r²SCAN", "program": "dft", "known_error": "On compounds of Pa to Cm in our tests, with or without rVV10, it missed over 50 measured formation enthalpies by 0.07 to 0.08 eV per atom and 147 volumes by 2.2% on average. Its competing phases and elements may have used any of our builds. Put on one zero, their energies agreed within 0.13 meV per atom in nine of ten, but about one magnetic run in fifty ended in another state."}, "notes": ["A learned potential took the relaxation's first steps, and DFT finished it. No distortion of lower symmetry was looked for, except any that an order of spins or orbitals brings, so the crystal may be unstable against one.", "The values with spin–orbit coupling rest on a further run, with no atom moved and the spins started along c. All the others leave it out. With Pa to Cm we haven't tested the coupling's effect on the formation energy against measurement, and it can differ much between functionals and between programs.", "The hull is built from a list of measured and predicted phases of these elements, in the same method. Most of those were relaxed by a learned potential and then loosely by DFT, which in a few left the potential's cell as it was.", "In our tests the cohesive energies of 22 transition metals missed by 0.4 eV per atom on average, and a compound carries its elements' errors in proportion.", "In our tests the cohesive energies of Th to Cm missed by up to 1 eV per atom.", "The states at the Fermi level are averaged over about 0.1 eV.", "A label such as Pt1 counts that element's sites, in the structure's order.", "Our list of phases has no other structure of this formula, so none was compared.", "A partly filled 5f shell has several states in r²SCAN, and a calculation can end in one that is up to 0.1 eV per atom above the lowest, with another gap and another ranking of the magnetic orders. In our tests, r²SCAN's volumes for metals with moments on uranium ran from 4% too small to 7% too large.", "The moments on uranium are the spins alone, without the orbital moment, which opposes the spin and is usually as large or larger. The real moments on uranium, and their order, may be quite different, and in many such metals they vanish.", "Uranium has no stable isotope, so this crystal is radioactive.", "DFT can miss strong correlation in the 5f bands of uranium, so the real states at the Fermi level may be quite different.", "r²SCAN can give a metal moments that are too large, or that the real one lacks, and can choose the wrong order."], "caution": "Some of these results are doubtful; see the notes after them.", "values": {"formation_energy_eV_per_atom": -1.002, "energy_above_hull_meV_per_atom": 0, "cohesive_energy_eV_per_atom": 6.45, "band_gap_eV": 0.0, "states_at_fermi_level_per_eV_per_atom": 0.43, "unenhanced_sommerfeld_coefficient_mJ_per_K2_per_mol_of_atoms": 1.0, "density_g_per_cm3": 17.97, "volume_Å3_per_atom": 16.79, "magnetic_order": "antiferromagnetic", "kind_of_order_is_decided_in_this_method": false, "net_moment_μB_per_formula_unit": 0.0, "formation_energy_with_spin_orbit_eV_per_atom": -0.985, "band_gap_with_spin_orbit_eV": 0.0, "states_at_fermi_level_with_spin_orbit_per_eV_per_atom": 0.5, "dimensions_of_bonding": 3, "is_polar": false, "nearest_neighbours_Å": {"Pt–Pt": 2.83, "Sc–Pt": 2.86, "U–Pt": 2.87}, "neighbours": {"U": "12 Pt (4 at 2.87 and 8 at 2.89 Å) [cuboctahedron]", "Sc": "12 Pt (8 at 2.86 and 4 at 2.87 Å) [cuboctahedron]", "Pt1": "2 U at 2.87 Å, 2 Sc at 2.87 Å and 8 Pt at 2.88 Å [cuboctahedron]", "Pt2": "8 Pt (2 at 2.83, 4 at 2.88 and 2 at 2.91 Å), 2 Sc at 2.86 Å and 2 U at 2.89 Å [cuboctahedron]"}, "lowest_mixture_of_other_formulas": [{"formula": "ScPt3", "space_group": "Pm-3m", "share_of_atoms": 0.5, "formation_energy_eV_per_atom": -1.119, "structure_is_from": "the Materials Project"}, {"formula": "UPt3", "space_group": "P6_3/mmc", "share_of_atoms": 0.5, "formation_energy_eV_per_atom": -0.881}], "energy_above_that_mixture_meV_per_atom": -2}, "structure": {"cell": {"a": 5.741, "c": 4.074}, "sites": [["U", "1a", 0, 0, 0], ["Sc", "1c", 0.5, 0.5, 0], ["Pt", "2f", 0, 0.5, 0], ["Pt", "4k", 0.2532, 0.2532, 0.5]], "relaxed_in": "r²SCAN", "before_relaxation": {"source": "a guess, made by putting other elements into another crystal's structure, and relaxing or resizing it with learned potentials", "space_group": "P4/mmm", "cell": {"a": 5.746, "c": 4.071}, "sites": [["U", "1a", 0, 0, 0], ["Sc", "1c", 0.5, 0.5, 0], ["Pt", "2f", 0, 0.5, 0], ["Pt", "4k", 0.2539, 0.2539, 0.5]]}}, "notes_on_the_results": {"notes": ["The formation energy is relative to α-U, hcp Sc (ferromagnetic in r²SCAN, unlike the real metal; the moments lower that metal by about 40 meV per Sc atom) and fcc Pt.", "The relaxed crystal is itself among the listed phases, one built by analogy with a form of UScRh₆.", "The magnetic order is undecided, since the lowest states are too close to rank with confidence.", "In its magnetic order, a distortion strains the crystal by up to 0.2%, which is averaged out in the structure that is given."]}, "run_times": {"relaxation_and_ground_state": ["The learned potential PET-OMat, first guess at the structure, which DFT may not use (8 atoms): 11 s on 4 vCPUs (AMD EPYC).", "r²SCAN single point, 9 runs: from 9 s (8 atoms, 216 k-points, light settings) to 59 s (8 atoms, 648 k-points, spin-polarised) on 4 vCPUs (Intel Xeon), summing to 4.5 min.", "r²SCAN single point, 6 runs (16 atoms, spin-polarised): from 12 s (126 k-points, light settings) to 65 s (360 k-points) on 16 vCPUs (Intel Xeon), summing to 3.0 min.", "r²SCAN relaxation, 5 runs (spin-polarised): from 62 s (8 atoms, 300 k-points, 6 steps) to 12 min (16 atoms, 160 k-points, 6 steps) on 16 vCPUs (Intel Xeon), summing to 21 min.", "r²SCAN single point (16 atoms, 108 k-points, spin-polarised, light settings): 1.9 min on 4 vCPUs (Intel Xeon).", "r²SCAN single point, 2 runs (16 atoms, 360 k-points, spin-polarised): 6.1 to 10 min each on 16 vCPUs (Intel Xeon).", "r²SCAN single point with band energies (16 atoms, 360 k-points, bands at 138 k-points, spin-polarised): 55 s on 16 vCPUs (Intel Xeon).", "r²SCAN single point with density of states (16 atoms, 64 k-points, 512-point k-mesh for the density of states, spin-polarised): 54 s on 16 vCPUs (Intel Xeon).", "r²SCAN+SOC single point with density of states (16 atoms, 64 k-points, 512-point k-mesh for the density of states): 2.0 min on 16 vCPUs (Intel Xeon).", "Together these used 12 vCPU-hours."]}}